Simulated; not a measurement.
{"property": "core-level binding energies and their shifts (XPS)", "surface": "bare Al(111)", "species": "GaEt3 (triethylgallium), after a reaction on the surface. It is split into C4H10Ga (bonded to the surface's Al) and C2H5 (bonded to the surface's Al). Within the adsorbate 1 Ga–C bond opened.", "structure_from": "r²SCAN+rVV10 in our DFT code relaxed it, after a search with a learned potential. That search was for the whole adsorbate and met this product on the way, so other products may lie lower, and the barrier to it wasn't calculated. In that functional it lies at -0.96 eV from the clean slab and the free adsorbate.", "series": ["Core levels of the products of the adsorption of GaEt3 on the close-packed faces of bare metals, changing the metal"], "slab": "The slab was cut from the bulk crystal, with 4 atomic layers. The lowest 2 are held at the bulk's places. Here its cell has 64 Al, Ga, 6 C and 15 H in all, on 1.10 nm², which makes 0.91 of the added species per nm².", "definition": "A binding energy is the energy that takes one electron out of that atom's core shell, with the other electrons relaxed and the nuclei held, as in the main line of an X-ray photoelectron spectrum (XPS). It counts from the Fermi level. For a shift from a gas, the clean face's work function is added. A shift is this line less the other, so that a positive one is a higher binding energy. Its initial-state part is the change in the depth of the shell's Kohn–Sham level without a hole, and its final-state part is the rest, which is negative where the hole is better screened. Satellites, multiplets and vibrations are left out.", "method": "Plane-wave PAW DFT in VASP 6.6.1, in r²SCAN, RPBE and PBEsol, all on that one structure, with a cutoff of 450 eV, real-space projectors, Gaussian smearing of 0.15 eV, a Γ-centred 3×3 mesh, and the Coulomb kernel cut off across the vacuum. The PAW files are Al_GW, Ga_d, C and H. Each energy is the difference of two self-consistent total energies, with and without the hole (ΔSCF). The hole is spherical and has no spin, and the rest of the core is frozen. The runs have no spin. The electron goes to the Fermi level. Our own classical correction, for a charge and its mirror image with the calculated dipole, takes out the repulsion of the hole's periodic images. Charges are Bader's, from critic2, and count the hole's own. They're only a rough guide to a shift, since a hole makes its atom's basin swell, and the border between two atoms of one element moves easily. So a species' gain of Bader electrons overstates what the hole draws from the slab, most of all where its atom is bonded to the surface. A bond here is a distance within about 0.4 Å of the sum of two covalent radii.", "scale": "The calculation gives only differences, so each functional is made to match one measured line of each element, which no shift depends on: Ga 2p3/2 at 1116.4 eV from the Fermi level in gallium (as given by the X-Ray Data Booklet); C 1s at 290.84 eV in CH4 gas (as given by Wang and Chong, 2025); Al 2p3/2 at 72.7 eV from the Fermi level in aluminium (as given by Preobrajenski et al., 2021).", "known_errors": "Our lab check was on faces of metals, clean and with atoms or small molecules. r²SCAN missed 19 measured shifts of the substrate's own top atoms by 0.07 eV on average, or 20% of their mean size (RPBE by 0.06 eV and PBEsol by 0.06 eV), and by 0.1 at most, and had the right sign in 15 of the 15 of 0.2 eV or more. It missed 34 binding energies by 0.20 eV on average, or 0.05% (RPBE by 0.26 eV and PBEsol by 0.27 eV), and by 0.7 at most. In a change of those from one species or surface to another it missed by 0.29 eV, or 23% of the changes' mean size. That met our own marks. It had no case like this one, with such a species on this sort of substrate, so these values' errors may be larger. The scale of Ga is set in a metallic crystal, and carries over to other materials less well. On such scales r²SCAN's binding energies of gases were off from measurements by -0.1 to +0.1 eV for Sn, -1.2 to -0.3 eV for Ti, -1.1 to -0.3 eV for Cr, +0.3 to +0.4 eV for Fe and +0.2 to +0.9 eV for Co (at most 0.3%), and no other element was tested. A distance between such a line and another element's has that error too, and shifts between like compounds should be surer. On the molecules by which we chose the PAW files, r²SCAN's shifts differed on average from those of all-electron PySCF, whose whole core relaxes, by 0.04 eV for Ga (2%; 4 molecules; 0.29 eV in the final-state part alone), 0.05 eV for C (1%; 10 molecules; 0.03 eV in the final-state part alone) and 0.15 eV for Al (6%; 6 molecules; 0.09 eV in the final-state part alone). In tests on Al, Cu or Ru, a line moved by 0.02 eV on average and 0.07 at most with the holes twice as far apart, at the same coverage (6 holes, in PBEsol); by 0.01 eV on average and 0.02 at most with a finer k-mesh (6 holes, in PBEsol); by 0.04 eV on average and 0.14 at most with a cutoff of 600 eV and exact projectors (6 holes, in r²SCAN). At the top of a tall species the holes' distance moved one by 0.11 eV. No thicker slab of a metal was tested. No shift of a surface species from a free molecule was checked against measurements, and such a one also has the error of the face's vacuum level. The lines are for this coverage, and include the field of the species in the other cells. In three PBEsol tests outside metals, a quarter of the coverage moved a line by 0.14 to 0.37 eV, or 14 to 27% of the species' change to the vacuum level. A line also depends on its structure: bonds 0.02 Å shorter moved one molecule's Hf 4f by 0.22 eV.", "substrate": {"about": "Its own lines are of a hole in a supercell of 64 atoms of the bulk crystal, at the slab's calculated lattice. The scales' crystals have lattices of their own, so even a pure metal's line can differ a little from the one that sets its scale.", "binding_energy_eV": {"Al 2p3/2": {"r²SCAN": 72.65, "RPBE": 72.64, "PBEsol": 72.64}}, "clean_face's_work_function_eV": {"r²SCAN": 4.07, "RPBE": 3.97, "PBEsol": 4.1}, "work_function_with_the_species_in_r²SCAN_eV": 3.98}, "lines": [{"line": "Ga 2p3/2", "atom": "Ga1", "which_is": "Ga in C4H10Ga, bonded to 2 C, and to 3 Al of the surface", "atoms_like_it_with_itself": 1, "bond_lengths_ang": {"C": [2.0, 2.01], "surface Al": [2.7, 2.72, 2.77]}, "height_over_the_clean_face's_outermost_heavy_atom_ang": 2.2, "binding_energy_eV": {"r²SCAN": 1116.1, "RPBE": 1116.11, "PBEsol": 1116.1}, "shifts": [{"from": "free GaEt3's Ga bonded to 3 C", "eV": {"r²SCAN": -2.59, "RPBE": -2.54, "PBEsol": -2.46}, "initial-state_part_in_r²SCAN_eV": 0.63, "final-state_part_in_r²SCAN_eV": -3.22}], "in_r²SCAN": {"bader_charge_without_and_with_the_hole_e": [0.24, -0.06], "species'_gain_of_bader_electrons_with_the_hole": 1.23, "correction_for_the_hole's_images_already_included_eV": 0.0}}, {"line": "C 1s", "atom": "C2", "which_is": "C in C2H5, bonded to 2 H and C, and to Al of the surface", "atoms_like_it_with_itself": 1, "bond_lengths_ang": {"H": [1.1, 1.1], "C": [1.53], "surface Al": [2.02]}, "height_over_the_clean_face's_outermost_heavy_atom_ang": 2.6, "binding_energy_eV": {"r²SCAN": 283.15, "RPBE": 283.22, "PBEsol": 283.31}, "shifts": [{"from": "free GaEt3's C bonded to 2 H, C and Ga", "eV": {"r²SCAN": -2.27, "RPBE": -2.26, "PBEsol": -2.19}, "initial-state_part_in_r²SCAN_eV": 0.02, "final-state_part_in_r²SCAN_eV": -2.29}], "in_r²SCAN": {"bader_charge_without_and_with_the_hole_e": [-0.62, -1.31], "species'_gain_of_bader_electrons_with_the_hole": 0.5, "correction_for_the_hole's_images_already_included_eV": -0.03}}, {"line": "C 1s", "atom": "C3", "which_is": "C in C4H10Ga, bonded to 2 H, C and Ga", "atoms_like_it_with_itself": 2, "bond_lengths_ang": {"H": [1.09, 1.1], "C": [1.53], "Ga": [2.0]}, "height_over_the_clean_face's_outermost_heavy_atom_ang": 3.5, "binding_energy_eV": {"r²SCAN": 283.53, "RPBE": 283.6, "PBEsol": 283.69}, "shifts": [{"from": "free GaEt3's C bonded to 2 H, C and Ga", "eV": {"r²SCAN": -1.88, "RPBE": -1.88, "PBEsol": -1.82}, "initial-state_part_in_r²SCAN_eV": 0.44, "final-state_part_in_r²SCAN_eV": -2.32}], "in_r²SCAN": {"bader_charge_without_and_with_the_hole_e": [-0.31, -1.14], "species'_gain_of_bader_electrons_with_the_hole": 0.71, "correction_for_the_hole's_images_already_included_eV": -0.06}}, {"line": "C 1s", "atom": "C4", "which_is": "C in C2H5, bonded to 3 H and C", "atoms_like_it_with_itself": 1, "bond_lengths_ang": {"H": [1.09, 1.09, 1.1], "C": [1.53]}, "height_over_the_clean_face's_outermost_heavy_atom_ang": 3.3, "binding_energy_eV": {"r²SCAN": 284.42, "RPBE": 284.46, "PBEsol": 284.46}, "shifts": [{"from": "free GaEt3's C bonded to 3 H and C", "eV": {"r²SCAN": -1.84, "RPBE": -1.85, "PBEsol": -1.79}, "initial-state_part_in_r²SCAN_eV": 0.19, "final-state_part_in_r²SCAN_eV": -2.03}], "in_r²SCAN": {"bader_charge_without_and_with_the_hole_e": [-0.01, -1.12], "species'_gain_of_bader_electrons_with_the_hole": 0.52, "correction_for_the_hole's_images_already_included_eV": -0.07}}, {"line": "C 1s", "atom": "C5", "which_is": "C in C4H10Ga, bonded to 3 H and C", "atoms_like_it_with_itself": 2, "bond_lengths_ang": {"H": [1.09, 1.09, 1.09], "C": [1.53]}, "height_over_the_clean_face's_outermost_heavy_atom_ang": 4.0, "binding_energy_eV": {"r²SCAN": 284.7, "RPBE": 284.75, "PBEsol": 284.74}, "shifts": [{"from": "free GaEt3's C bonded to 3 H and C", "eV": {"r²SCAN": -1.55, "RPBE": -1.55, "PBEsol": -1.51}, "initial-state_part_in_r²SCAN_eV": 0.31, "final-state_part_in_r²SCAN_eV": -1.86}], "in_r²SCAN": {"bader_charge_without_and_with_the_hole_e": [0.02, -1.07], "species'_gain_of_bader_electrons_with_the_hole": 0.64, "correction_for_the_hole's_images_already_included_eV": -0.12}}, {"line": "Al 2p3/2", "atom": "Al6", "which_is": "surface Al bonded to 9 Al, and to Ga of the species", "atoms_like_it_with_itself": 3, "bond_lengths_ang": {"Al": "2.78 to 2.92", "species Ga": [2.7]}, "height_over_the_clean_face's_outermost_heavy_atom_ang": 0.1, "binding_energy_eV": {"r²SCAN": 72.57, "RPBE": 72.6, "PBEsol": 72.63}, "shifts": [{"from": "the substrate's own line", "eV": {"r²SCAN": -0.08, "RPBE": -0.04, "PBEsol": -0.02}, "initial-state_part_in_r²SCAN_eV": -0.03, "final-state_part_in_r²SCAN_eV": -0.05}], "in_r²SCAN": {"bader_charge_without_and_with_the_hole_e": [0.21, -1.27], "range_of_the_like_atoms'_initial-state_shifts_from_this_one_eV": [-0.07, 0.17], "correction_for_the_hole's_images_already_included_eV": 0.0}}, {"line": "Al 2p3/2", "atom": "Al7", "which_is": "surface Al bonded to 6 Al, and to C of the species", "atoms_like_it_with_itself": 1, "bond_lengths_ang": {"Al": [2.84, 2.85, 2.88, 2.88, 2.89, 2.89], "species C": [2.02]}, "height_over_the_clean_face's_outermost_heavy_atom_ang": 0.6, "binding_energy_eV": {"r²SCAN": 72.47, "RPBE": 72.52, "PBEsol": 72.53}, "shifts": [{"from": "the substrate's own line", "eV": {"r²SCAN": -0.18, "RPBE": -0.12, "PBEsol": -0.11}, "initial-state_part_in_r²SCAN_eV": -0.27, "final-state_part_in_r²SCAN_eV": 0.09}], "in_r²SCAN": {"bader_charge_without_and_with_the_hole_e": [0.98, -0.31], "correction_for_the_hole's_images_already_included_eV": 0.0}}], "agreement_of_the_functionals": {"shifts_whose_sign_they_agree_on": 6, "shifts_whose_sign_they_disagree_on": 0, "other_shifts_within_0.1_eV_of_zero_in_one_or_more": 1, "their_mean_span": "0.08 eV, or 5% of the shifts' mean size"}, "clean_face's_top_atoms'_binding_energies_in_r²SCAN_eV": ["Al bonded to 9 Al, 0.0 Å deep: 72.58", "Al bonded to 12 Al, 2.3 Å deep: 72.63"], "structure": {"about": "In Å, with z along the outward normal. The atoms with lines are numbered, and the rest of the species and the slab's nearest atoms follow.", "cell_ang": [[11.281, 0.0, 0.0], [-5.641, 9.77, 0.0], [0.0, 0.0, 22.0]], "atoms": ["Ga1 0.00 0.00 0.00", "C2 -2.92 3.44 0.38", "C3 -1.14 -1.10 1.23", "C4 -3.41 2.19 1.11", "C5 -0.41 -2.35 1.71", "Al6 0.05 -1.61 -2.16", "Al7 -2.82 3.33 -1.63", "C 0.67 2.34 1.63", "C 1.31 1.07 1.09", "H 1.32 2.84 2.36", "H 0.47 3.05 0.83", "H -0.28 2.14 2.13", "H 1.57 0.38 1.91", "H 2.24 1.30 0.57", "H -3.40 2.31 2.20", "H -4.44 1.94 0.82", "H -2.80 1.31 0.87", "H -3.56 4.29 0.62", "H -1.91 3.70 0.73", "H -0.21 -3.04 0.89", "H 0.56 -2.11 2.16", "H -0.99 -2.89 2.46", "H -1.37 -0.44 2.07", "H -2.09 -1.36 0.74", "Al -1.42 0.91 -2.13", "Al 1.44 0.86 -2.20", "Al 1.45 -4.01 -2.26", "Al 2.85 -1.57 -2.19", "Al -1.39 -4.02 -2.21", "Al 1.43 -0.76 -4.50", "Al -1.37 -0.74 -4.48", "Al -2.80 -1.57 -2.23", "Al 0.04 -3.20 -4.53", "Al -1.39 5.76 -2.26", "Al -5.63 3.31 -2.24", "Al 0.01 3.32 -2.23", "Al -4.22 0.88 -2.25", "Al 1.48 -5.66 -4.51", "Al 2.87 -8.05 -4.49", "Al 4.24 -5.67 -4.52", "Al 4.24 0.87 -2.22", "Al -8.45 3.31 -2.21"]}, "run_times": ["the ground state of a slab in VASP, in PBEsol and then RPBE and then r²SCAN (86 atoms): 586 s on 16 vCPUs (Intel Xeon).", "a core hole of a slab in VASP, in PBEsol and then RPBE and then r²SCAN, 7 runs (86 atoms): 474 to 825 s each on 16 vCPUs (AMD EPYC, Intel Xeon)."]}